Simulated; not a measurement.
{"formula": "Ti2Cr3Mn", "space_group": "R-3m", "property": "magnetocrystalline anisotropy and orbital moments", "method": {"name": "r²SCAN with spin–orbit coupling, in the projected form, by second variation, summed by tetrahedra", "program": "dft", "known_error": "On 20 ferromagnetic metals in our tests, given their measured structures and orders, it had the measured easy direction for 16 and the anisotropy constant within a factor of two for 10, but another order can reverse its sign. r²SCAN has no unique form for spins that can tilt. On 60 random magnets with small cells, in the DFT code but with smearing, older PAW data and coarser k-meshes, the spin–orbit part in its multicollinear form, which we trust less, differed from the projected form's by a median of 21%, and had the other sign for 6. In the projected form, second variation came within 10% of self-consistent runs for 56 of the 58 of those that had both."}, "notes": ["The anisotropy is for 0 K, and includes the dipolar energy. We haven't tested the orbital moments against measurements.", "The remaining notes are on the crystal's structure and ground state.", "r²SCAN puts the magnetic metals Cr, Fe and Co too low in energy beside many of their compounds, so one that has been made can seem unstable, most of all where that element is among its competing phases.", "r²SCAN can give a metal moments that are too large, or that the real one lacks, and can choose the wrong order."], "caution": "Some of these results are doubtful; see the notes after them.", "values": {"anisotropy_constant_MJ_per_m3": -0.03, "anisotropy_energy_meV_per_magnetic_atom": -0.015, "easy_plane_at_right_angles_to": "c", "direction_is_clear_of_the_k_point_error": true, "orbital_moments_μB": {"spins along c": {"Ti": -0.004, "Mn": -0.003}, "spins along a": {"Ti": -0.002, "Mn": 0.001}}}, "structure": {"cell": {"a": 4.79, "c": 11.896}, "sites": [["Ti", "6c", 0, 0, 0.3748], ["Cr", "9d", 0.5, 0, 0.5], ["Mn", "3a", 0, 0, 0]], "relaxed_in": "r²SCAN", "starting_structure": "a calculated one from the Alexandria database"}, "ground_state": {"method": "r²SCAN", "program": "dft", "energy_above_hull_meV_per_atom": 86, "magnetic_order": "antiferromagnetic"}, "notes_on_the_results": {"notes": ["In the calculated order, spins are parallel out to 4.79 Å, and opposed in all of the Mn–Mn pairs at 4.83 Å and in all at 6.81 Å. The real crystal's pattern can be another.", "Spin–orbit coupling is added to the collinear state by second variation. In r²SCAN the spin moments within atomic spheres are Ti ±0.17, Mn ±1.50 μB.", "The spins lie in the plane at right angles to c. Along c they cost 0.0147 meV per magnetic atom more, so K = −0.0300 MJ/m³, to within about 0.0034 from the k-points and how they are summed.", "In meV per magnetic atom, the energy along a less that along c is made of −0.0120 from spin–orbit coupling in second variation with smearing, −0.0033 from removing the smearing and +0.0006 from the dipolar fields between the atoms (without a sample's shape). Half the change in each element's spin–orbit energy is Ti −0.0053, Cr +0.0419, Mn −0.0488. That splits what two elements cause together equally between them, and would add up to the first part if second order were exact.", "Orbital moments are means over a site's atoms, projected on orthogonalised (Löwdin) atomic orbitals, in second variation, and positive where parallel to the atom's spin.", "The elements' parts nearly cancel, so second variation may be far off a self-consistent result.", "The dipolar part is summed over the spin density of the run without spin–orbit coupling. It leaves out each atom's field on itself, taking an atom to be all the points that lie nearest to it. With touching spheres as the atoms, it would be −0.0006 meV per magnetic atom, in place of +0.0006.", "In its projected form, r²SCAN sees the spin density only along the direction that is being tested, so a tilt of the spins away from that direction has no exchange field.", "The finest k-mesh has 2,048 points. The directions' energies are summed on it by tetrahedra, which have no smearing but converge more slowly with the k-mesh. The density, the spin and orbital moments and the elements' shares have a Gaussian smearing of 0.1 eV. The PAW data and the cutoff, of 528 eV, are the defaults of the DFT code."]}, "run_times": {"this_property": ["r²SCAN single point (12 atoms, 256 k-points, spin-polarised): 68 s on 4 vCPUs (Intel Xeon).", "NumPy and SciPy, dipolar sum over the spin density: 14 s on 4 vCPUs (Intel Xeon).", "r²SCAN single point with force-theorem magnetic anisotropy, continued from the converged state (12 atoms, 256 k-points, 2,048-point k-mesh for the non-self-consistent bands, spin-polarised): 10 min on 4 vCPUs (Intel Xeon).", "Together these used 46 vCPU-minutes."]}}